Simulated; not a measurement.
{"formula": "TbB4", "space_group": "P4/mbm", "property": "the elastic constants, and the bulk, shear and Young's moduli", "method": {"name": "small strains, starting from the crystal as relaxed in vdW-DF-cx", "program": "VASP 6.6.1", "run_in": "vdW-DF-cx", "as_run": ["VASP strained the relaxed crystal, in vdW-DF-cx."], "in_general": "The cell is strained slightly along each independent direction, its atoms are relaxed, and the elastic constants are read from the stresses, in the ground state's own method and magnetic order. The moduli are Hill's means for a dense polycrystal at 0 K. They say how a perfect crystal gives at first, and nothing of when it yields or breaks. Our DFT code, VASP or ABINIT gives the forces and stresses, and our own scripts fit the constants to them. Outside our DFT code they also relax the atoms, and they correct VASP's stress for its cutoff.", "caveats": ["Our PAW files hold the 4f electrons of Tb in the core, as those of a trivalent ion, so its 4f moments and levels are left out unless a method treats that shell by name."]}, "notes": ["VASP strained the relaxed crystal, in vdW-DF-cx."], "structure": {"cell": {"a": 7.099, "c": 4.014}, "sites": [["Tb", "4g", 0.1828, 0.6828, 0], ["B", "4e", 0, 0, 0.2028], ["B", "4h", 0.4131, 0.9131, 0.5], ["B", "8j", 0.0388, 0.1766, 0.5]], "relaxed_in": "vdW-DF-cx", "starting_structure": "a measured one from the Crystallography Open Database"}, "values": {"bulk_modulus_in_GPa": 184, "shear_modulus_in_GPa": 147, "Young's_modulus_in_GPa": 349}, "notes_on_the_results": {"notes": ["Elastic constants in GPa (atoms relaxed under strains of about 2%, x along a and y in the plane of a and b): C₁₁ = 450, C₁₂ = 81.5, C₁₃ = 38.2, C₃₃ = 441, C₄₄ = 116, C₆₆ = 132.", "A polycrystal, by Hill's mean: bulk modulus 184 GPa, shear modulus 147 GPa, Young's modulus 349 GPa, Poisson's ratio 0.18."]}, "run_times": {"this_calculation": ["The learned potential PET-OMat, finite-difference Hessian to precondition DFT's relaxation, 4 runs (20 atoms): 12 s each on 4 vCPUs (AMD EPYC), summing to 48 s.", "VASP, vdW-DF-cx relaxation in a fixed cell for the elastic constants, 4 runs (20 atoms, 896 k-points, 3 steps): 6.5 to 10 min each on 32 vCPUs, summing to 32 min.", "Together these used 17 vCPU-hours."]}}